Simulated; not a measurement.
{"formula": "BaBiRuO6", "space_group": "P312", "property": "lattice thermal conductivity", "of": {"temperature_K": 600}, "method": {"name": "the phonons' Boltzmann equation with three-phonon, four-phonon and isotope scattering but none by spins, and wave-like tunnelling between branches, on forces from r²SCAN", "program": "The DFT code, phono3py 4.13 and FourPhonon 1.3, with our own scripts for the force constants", "known_error": "In our test of r²SCAN near 300 K on 44 crystals that are bonded in three dimensions, it lay typically 13% above single crystals' measured values and 50% above polycrystals', and one in ten was off by a factor of 2. None of those was a metal or a magnet, or held hydrogen."}, "notes": ["The crystal is taken as perfectly ordered, and any mixing of its elements on one kind of site, as in a solid solution, would usually lower the conductivity, and greatly if their masses differ widely.", "The conductivity is a mean over directions, for the perfect lattice as it is at 0 K, whether or not that survives to this temperature.", "The force constants were fitted to the forces in 40 randomly displaced supercells, with Born charges found by perturbation theory with PBEsol+U, on the crystal as relaxed in that, with a U of 3.5 eV on Ru.", "The strongest bonds set the cubic forces' share, which says little of a loosely held atom.", "The carriers' medians are weighted by the heat that each mode carries, and that of the free path needn't be the product of the other two. These medians follow whichever modes still carry the heat, so more scattering can raise them.", "Branches are counted from the lowest at each wavevector.", "The phonons' mesh has 1,089 wavevectors, and a listed mode's share of the heat is that of all its equivalent wavevectors together. The modes nearest Γ also stand for the longer waves that the mesh misses, so their shares, and those of the lowest frequencies, depend on the mesh.", "Tunnelling between branches is in the conductivity, and is left out of the shares of the heat and of the medians.", "The heat capacity and the diffusivity too are the vibrations' alone.", "Wavevectors q are in the reciprocal axes of the conventional cell.", "The vibrations are calculated without spin–orbit coupling, which can shift them with such heavy atoms.", "The remaining notes are on the crystal's structure and ground state.", "The magnetic orders were compared without spin–orbit coupling, which is strong on Ru, and can change which is lowest.", "r²SCAN can choose the wrong magnetic order, or give one to a crystal that really has none."], "caution": "Some of these results are doubtful; see the notes after them.", "values": {"conductivity_W_per_m_K": 1.9, "conductivity_by_axis_W_per_m_K": {"a": 2.1, "b": 2.1, "c": 1.4}, "isotopically_pure_conductivity_W_per_m_K": 1.9, "conductivity_in_100_nm_grains_W_per_m_K": 1.6, "conductivity_by_axis_within_one_100_nm_grain_W_per_m_K": {"a": 1.9, "b": 1.9, "c": 1.2}, "frequency_below_which_heat_is_carried_in_100_nm_grains_cm-1": {"50%": 54, "90%": 211}, "percent_of_heat_by_the_lowest_three_branches_in_100_nm_grains": 74, "lattice_thermal_diffusivity_mm2_per_s": 0.79, "isochoric_heat_capacity_MJ_per_m3_K": 2.38, "heat_carriers": {"median_free_path_nm": 9.5, "median_speed_km_per_s": 2.1, "median_lifetime_ps": 4.8, "percent_of_heat_capacity_that_carries_half_the_heat": 1.8}, "frequency_below_which_heat_is_carried_cm-1": {"50%": 51, "90%": 145}, "percent_of_heat_by_frequency_cm-1": {"0 to 50": 49, "50 to 100": 34, "100 to 150": 8, "150 to 200": 1, "200 to 250": 3, "250 to 300": 1, "over 300": 5}, "percent_of_heat_by_branch": {"1": 24, "2": 27, "3": 26, "4": 4, "5": 2, "6": 1, "7 to 27": 16}, "modes_that_carry_the_most_heat": [{"branch": 3, "at": "q = (1/11, 0, 0)", "equivalent_wavevectors": 6, "frequency_cm-1": 34, "speed_km_per_s": 5.2, "lifetime_ps": 13, "percent_of_heat": 5.5}, {"branch": 2, "at": "q = (1/11, 0, 1/9)", "equivalent_wavevectors": 12, "frequency_cm-1": 22, "speed_km_per_s": 2.3, "lifetime_ps": 24, "percent_of_heat": 4.0}, {"branch": 3, "at": "q = (1/11, 0, 1/9)", "equivalent_wavevectors": 12, "frequency_cm-1": 41, "speed_km_per_s": 4.6, "lifetime_ps": 6.4, "percent_of_heat": 3.9}, {"branch": 1, "at": "q = (1/11, 0, 1/9)", "equivalent_wavevectors": 12, "frequency_cm-1": 20, "speed_km_per_s": 2.7, "lifetime_ps": 13, "percent_of_heat": 2.8}, {"branch": 3, "at": "q = (0, 0, 1/9)", "equivalent_wavevectors": 2, "frequency_cm-1": 25, "speed_km_per_s": 3.7, "lifetime_ps": 25, "percent_of_heat": 2.1}, {"branch": 3, "at": "q = (1/11, 1/11, 0)", "equivalent_wavevectors": 6, "frequency_cm-1": 57, "speed_km_per_s": 4.6, "lifetime_ps": 7.6, "percent_of_heat": 2.0}, {"branch": 3, "at": "q = (2/11, 0, 1/9)", "equivalent_wavevectors": 12, "frequency_cm-1": 67, "speed_km_per_s": 3.9, "lifetime_ps": 4.3, "percent_of_heat": 1.5}, {"branch": 3, "at": "q = (1/11, 1/11, 1/9)", "equivalent_wavevectors": 6, "frequency_cm-1": 64, "speed_km_per_s": 4.5, "lifetime_ps": 5.0, "percent_of_heat": 1.2}], "heat_capacity_weighted_anharmonic_linewidth_percent_of_frequency": 3.3, "cubic_forces_at_classical_thermal_displacements_percent_of_harmonic": 22, "four_phonon_percent_of_heat_carrying_phonons_scattering": 13, "tunnelling_percent_of_conductivity": 13}, "structure": {"cell": {"a": 5.432, "c": 5.736}, "sites": [["Ba", "1a", 0, 0, 0], ["Bi", "1d", "1/3", "2/3", 0.5], ["Ru", "1f", "2/3", "1/3", 0.5], ["O", "6l", 0.3918, 0.0242, 0.6959]], "relaxed_in": "r²SCAN", "starting_structure": "a calculated one from the Alexandria database"}, "ground_state": {"method": "r²SCAN", "program": "dft", "energy_above_hull_meV_per_atom": 12, "magnetic_order": "antiferromagnetic"}, "notes_on_the_results": {"notes": ["The forces are those of the antiferromagnetic state that was calculated, at 0 K. Its spins then have less symmetry than the crystal, so the fit averages the force constants over their domains, and misses the harmonic forces by 1.1%. Heat that the spins carry is left out, and so is their scattering of phonons. That scattering would lower the lattice's part, above all where the spins are disordered. In our test at 300 K, MnF₂, MnO and MnTe, and NiO and Fe₂O₃ with a U, came out at 0.7 to 1.4 times their measured conductivities, but Cr₂O₃ at 3.4 times.", "The conductivity would be 14% higher without four-phonon scattering, and unchanged in the relaxation-time approximation.", "Our own correction for the longest sound waves, which phono3py's mesh samples poorly, gives 8% of the conductivity.", "The grains' walls are taken to scatter every phonon. The conductivity in grains includes 0.24 W/(m K) of tunnelling, which was calculated again with the walls' scattering added to the modes' widths. The values by axis within one grain include tunnelling.", "Tunnelling isn't calculated again for the mean values without four-phonon scattering and with one isotope of each element, but is held at 0.24 W/(m K).", "By the fitted force constants, the lowest optical mode at Γ is 90 cm⁻¹, moving the atoms mostly perpendicular to c, with 75% of its kinetic energy on Ba and 14% on Bi; and the lowest mode of the waves that double the cell, at L, is 29 cm⁻¹, moving the atoms mostly perpendicular to c, with 42% of its kinetic energy on Ba, 30% on Bi, 17% on O and 11% on Ru. Under 40 cm⁻¹ the fit can be off by tens of cm⁻¹, and can hide a weak instability. A mode can be low because its atoms are heavy, so these shares needn't show which atom is held most loosely.", "A separate calculation of its harmonic spectrum, by frozen waves, found no imaginary mode at its own wavevectors.", "The remaining notes are on the crystal's structure and ground state.", "A non-collinear magnetic order, of which none was calculated, is likely to be lower.", "In its magnetic order, a distortion shifts atoms by up to 0.01 Å, which is averaged out in the structure that is given.", "Without a U, the gap in r²SCAN of a compound with moments on an open d shell can be several times too narrow."]}, "run_times": {"this_property": ["Drawing of randomly displaced supercells: 2 s on 4 vCPUs (AMD EPYC).", "r²SCAN single point, 44 runs (spin-polarised): from 36 s (108 atoms, 4 k-points) to 6.3 min (180 atoms, 12 k-points) on 16 vCPUs (AMD EPYC), summing to 66 min.", "PBEsol+U single point (36 atoms, 18 k-points, spin-polarised): 47 s on 4 vCPUs (AMD EPYC).", "PBEsol+U single point (36 atoms, 75 k-points, spin-polarised): 36 s on 16 vCPUs (AMD EPYC).", "PBEsol+U relaxation (36 atoms, 18 k-points, spin-polarised, 5 steps): 22 s on 16 vCPUs (AMD EPYC).", "PBEsol+U single point with band energies, 2 runs (36 atoms, 75 k-points, spin-polarised): 97 s (bands at 47 k-points) and 2.2 min (bands at 107 k-points) on 16 vCPUs (AMD EPYC).", "PBEsol+U DFPT permittivity and Born charges with their ground state (36 atoms, 45 k-points, further k-points of its own for the field's response, spin-polarised): 8.7 min on 16 vCPUs (AMD EPYC).", "phono3py and FourPhonon, phonon Boltzmann transport with three-phonon scattering and randomly sampled four-phonon processes, after a fit of force constants to given forces (9 atoms, 1,089 three-phonon q-points): 5.0 min on 16 vCPUs (AMD EPYC).", "Together these used 23 vCPU-hours."]}}